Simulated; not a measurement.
{"guest": "Br", "face": "NiAl(110)", "about": "Br in place of Al, from the face inwards. That bears on whether it gathers at the face of a growing film of NiAl, or is buried in it. The face was cut from the crystal with a = 2.88 Å, with Al and Ni outermost.", "method": "Plane-wave PAW DFT in VASP 6.6.1, with its usual datasets at 450 eV. rev-vdW-DF2 made the structures, from the proposals of the learned potential PET-MAD. RPBE, BEEF-vdW and r²SCAN+rVV10 are single points on those, with all lengths scaled to each one's own lattice. The face is an ideal one, in a small cell with no other defect, and energies are electronic unless they say otherwise. The slab is Al36Ni36, 10.3 Å thick with its lowest 24 atoms held, in a cell of 0.70 nm² by 23.7 Å. Its k-mesh is 3×3 for structures and 4×4 shifted for energies, which are extrapolated from a Gaussian smearing of 0.2 eV, and have a dipole correction. The slab's runs have no spin, and each state was tested for a magnet from one start in rev-vdW-DF2. Against rev-vdW-DF2's, lengths are +1.3% in RPBE, +0.7% in BEEF-vdW, -0.7% in r²SCAN+rVV10. The guest is counted from HBr less ½ H2, in the gas, and the atom that it replaces from solid Al, which needn't be in equilibrium with this compound.", "search": "One Al atom was replaced in each of 3 of its planes. At each site, PET-MAD relaxed 32 starts up to 1.5 Å off the site, and DFT the lowest one or two that stayed within 2.4 Å of it and left the other atoms on theirs. Any structure in which whole planes of the film had slid was set aside, even if lower, since these values are for the unfaulted film. The guest may be lower between the atoms, on top of the face, or where a neighbour has filled the site, none of which is sought here, and nor is any barrier.", "known_errors": ["Our check against measurements, mostly quoted ones, had only lone atoms in pure metals, with no halogen and only two on a lattice site. It added the interstitials' zero-point energies. For the deepest H's energy against the enthalpy of solution in the bulk, in 14 cases (H), rev-vdW-DF2 was off by a mean 0.11 eV (24% of their mean size), and by 21% in the changes between them, which met our mark. The first figure is 42% in RPBE, 52% in BEEF-vdW and 23% in r²SCAN+rVV10. For the face's state against the deepest, beside the enthalpy of segregation, in 15 cases (C, S, Si and H), rev-vdW-DF2 was off by a mean 0.29 eV (23% of their mean size), and by 56% in the changes between them, which missed our mark. The first figure is 25% in RPBE, 25% in BEEF-vdW and 30% in r²SCAN+rVV10. Those on a lattice site were off by 0.70 eV (50%) and 0.75 eV (79%), against measurements that we had marked beforehand as weak.", "In random samples, the differences between a case's states and tops moved by a mean 0.01 eV (1% of their mean size) and at most 0.10 eV, in 174 cases, with two more k-points each way in rev-vdW-DF2. Lone atoms' formation energies then moved by a mean 0.01 eV (1% of their mean size) and at most 0.14 eV, in 171 cases. The Bader charges' grid wasn't tested.", "Our DFT code, a second code with its own datasets, differed on the energies between states and tops by a mean 0.02 eV (1% of their mean size) and at most 0.14 eV, in 122 cases, and in r²SCAN+rVV10 by a mean 0.02 eV (1% of their mean size) and at most 0.15 eV, in 122 cases. It didn't repeat the formation energies.", "On lattice sites, a larger slab moved those differences in rev-vdW-DF2 by a mean 0.11 eV (13% of their mean size) and at most 0.53 eV, in 18 cases, and the formation energies by a mean 0.09 eV (5% of their mean size) and at most 0.59 eV, in 20 cases.", "Between the atoms, a larger slab moved those differences in rev-vdW-DF2 by a mean 0.08 eV (4% of their mean size) and at most 0.37 eV, in 9 cases, and the formation energies by a mean 0.05 eV (4% of their mean size) and at most 0.20 eV, in 9 cases.", "With three times the starts, on the same potential, 1 of 119 states and 1 of 15 tops were new or over 0.05 eV lower."], "sites": [{"site_under_the_outermost_atoms_Å": 0.0, "the_guest_lies": "beside or over the vacancy, rather than in it", "formation_energy_eV": {"rev-vdW-DF2": 0.8, "RPBE": 1.04, "BEEF-vdW": 0.75, "r²SCAN+rVV10": 0.98, "range": "0.29 eV, 32% of their mean size", "signs": "agree"}, "energy_over_that_at_4.2_Å_eV": {"rev-vdW-DF2": -3.37, "RPBE": -3.73, "BEEF-vdW": -3.78, "r²SCAN+rVV10": -3.98, "range": "0.61 eV, 16% of their mean size", "signs": "agree"}, "in_rev-vdW-DF2": {"move_off_the_site_Å": 2.3, "height_over_the_clean_face's_outermost_atoms_Å": 1.75, "nearest_neighbours_Å": {"Ni": [2.41], "Al": [2.49]}, "bader_charge_e": -0.59, "largest_move_of_a_film_atom_Å": 0.14, "it_and_its_neighbours_Å": "Br 0.00 0.00 1.75; Ni 1.32 0.63 -0.17; Al -1.20 1.26 -0.03"}}, {"site_under_the_outermost_atoms_Å": 2.1, "the_guest_lies": "in the site", "formation_energy_eV": {"rev-vdW-DF2": 4.05, "RPBE": 4.68, "BEEF-vdW": 4.43, "r²SCAN+rVV10": 4.83, "range": "0.78 eV, 17% of their mean size", "signs": "agree"}, "energy_over_that_at_4.2_Å_eV": {"rev-vdW-DF2": -0.11, "RPBE": -0.09, "BEEF-vdW": -0.09, "r²SCAN+rVV10": -0.12, "range": "0.03 eV, 29% of their mean size", "signs": "agree"}, "in_rev-vdW-DF2": {"move_off_the_site_Å": 0.33, "height_over_the_clean_face's_outermost_atoms_Å": -1.8, "nearest_neighbours_Å": {"Ni": [2.37, 2.37, 2.58, 2.59, 2.6, 2.6, 2.88, 2.88]}, "bader_charge_e": -0.45, "largest_move_of_a_film_atom_Å": 0.24, "it_and_its_neighbours_Å": "Br 0.00 0.00 -1.80; Ni -0.54 1.56 -0.10; Ni 0.55 -1.56 -0.10; Ni -1.45 -2.12 -2.08; Ni 1.46 2.12 -2.08; Ni -2.48 0.74 -2.10; Ni 2.48 -0.74 -2.10; Ni -0.50 1.42 -4.25; Ni 0.50 -1.42 -4.25"}}, {"site_under_the_outermost_atoms_Å": 4.2, "the_guest_lies": "in the site", "formation_energy_eV": {"rev-vdW-DF2": 4.16, "RPBE": 4.77, "BEEF-vdW": 4.53, "r²SCAN+rVV10": 4.95, "range": "0.79 eV, 17% of their mean size", "signs": "agree"}, "in_rev-vdW-DF2": {"move_off_the_site_Å": 0.11, "height_over_the_clean_face's_outermost_atoms_Å": -4.06, "nearest_neighbours_Å": {"Ni": [2.57, 2.57, 2.6, 2.6, 2.61, 2.61, 2.68, 2.68], "Al": [2.91, 2.91, 2.93, 2.93, 2.98, 2.98]}, "bader_charge_e": -0.47, "largest_move_of_a_film_atom_Å": 0.18, "it_and_its_neighbours_Å": "Br 0.00 0.00 -4.06; Ni 0.51 -1.44 -1.99; Ni -0.51 1.44 -1.98; Ni -1.48 -2.14 -4.12; Ni 1.48 2.14 -4.12; Ni -2.51 0.73 -4.12; Ni 2.51 -0.73 -4.12; Ni 0.50 -1.41 -6.28; Ni -0.50 1.41 -6.28; Al -1.95 -0.69 -2.02; Al 1.96 0.69 -2.02; Al 0.98 -2.76 -4.13; Al -0.98 2.76 -4.13; Al -1.94 -0.69 -6.21; Al 1.94 0.69 -6.21"}}], "doubts": ["Some of these results are doubtful; see the notes after them."], "notes_on_the_results": {"doubts": ["The state at 0.0 Å isn't the lowest that was found. A structure with the guest over 2.4 Å from the site lies 0.20 eV lower, in rev-vdW-DF2 on the structures' mesh, and such structures weren't sought for themselves."]}, "run_times": ["rev-vdW-DF2 single points on a crystal at several volumes in VASP, 2 runs (1 to 2 atoms): 364 to 381 s each on 16 vCPUs (AMD EPYC).", "RPBE single points on a crystal at several volumes in VASP, 2 runs (1 to 2 atoms): 19 to 28 s each on 16 vCPUs (AMD EPYC).", "BEEF-vdW single points on a crystal at several volumes in VASP, 2 runs (1 to 2 atoms): 347 to 385 s each on 16 vCPUs (AMD EPYC).", "r²SCAN+rVV10 single points on a crystal at several volumes in VASP, 2 runs (1 to 2 atoms): 86 to 100 s each on 16 vCPUs (AMD EPYC).", "a search with the learned potential PET-MAD, 4 runs (72 atoms): 42 to 73 s each on 16 vCPUs (AMD EPYC, Intel Xeon).", "rev-vdW-DF2 relaxation of a slab in VASP, with the learned potential PET-MAD choosing the steps, 7 runs (72 atoms): 535 to 1,058 s each on 16 vCPUs (AMD EPYC).", "rev-vdW-DF2 single point on a slab in VASP, with Bader's charges by critic2, 4 runs (72 atoms): 389 to 942 s each on 16 vCPUs (AMD EPYC, Intel Xeon).", "RPBE, BEEF-vdW and r²SCAN+rVV10 single points on a slab in VASP, 4 runs (72 atoms): 2,057 to 2,386 s each on 16 vCPUs (AMD EPYC, Intel Xeon).", "rev-vdW-DF2 test for spin in VASP, 4 runs (72 atoms): 1,270 to 2,043 s each on 16 vCPUs (AMD EPYC).", "rev-vdW-DF2 relaxation of a molecule, and its single points in four functionals, in VASP, 2 runs (2 atoms): 132 to 145 s each on 16 vCPUs (AMD EPYC)."]}